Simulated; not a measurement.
{"formula": "ScAg", "space_group": "Pm-3m", "property": "surface energy and work function", "of": {"face": "(1 1 0)", "termination": "ScAg, with ScAg at 2.41 Å beneath it as cut"}, "method": {"name": "r²SCAN on a slab", "program": "dft", "known_error": "In our r²SCAN tests, work functions were 0.2 eV too low on average and up to 0.7 (37 faces of 16 crystals), and five elements' mean surface energies within 21% of measurement; compounds' are untested."}, "notes": ["The surface stress is rough: in our test on one face of a metal, it went from 0.8 to 1.9 N/m with the mesh and the thickness.", "The cut breaks 24.2 Sc–Ag (2.96 Å), 12.1 Ag–Ag (3.42 Å) and 12.1 Sc–Sc (3.42 Å) bonds per nm², for the two new faces together.", "The slab is bare and stoichiometric. A learned potential (PET-OMat) chose its cut and starting positions, from which r²SCAN relaxed it. A reconstruction may have been missed, and no other thickness was tried."], "values": {"surface_energy_J_per_m2": 1.26, "work_function_eV": 3.66, "tensile_surface_stress_averaged_over_directions_N_per_m": 1.3, "outer_atoms_move_out_from_slab_middle_A": {"Sc": 0.03, "Ag": -0.17}}, "structure": {"cell": {"a": 3.415}, "sites": [["Sc", "1a", 0, 0, 0], ["Ag", "1b", 0.5, 0.5, 0.5]], "relaxed_in": "r²SCAN", "starting_structure": "a measured one from the Crystallography Open Database", "slab": {"atoms": 12, "thickness_A": 14.5, "surface_cell": {"a": 3.42, "b": 4.83, "gamma": 90.0}}}, "ground_state": {"method": "r²SCAN", "program": "dft", "energy_above_hull_meV_per_atom": 0, "magnetic_order": "none"}, "run_times": {"this_property": ["The learned potential PET-OMat, first guess at the structure, which DFT may not use (2 atoms): 11 s on 4 vCPUs (AMD EPYC).", "The learned potential PET-OMat, screening and relaxations of candidate slabs, 3 runs (at most 112 atoms): from 21 s (1 face) to 45 s (7 faces) on 16 vCPUs (Intel Xeon), summing to 87 s.", "r²SCAN relaxation in a fixed cell, 4 runs (cell with vacuum, 4 steps): from 10 s (12 atoms, 88 k-points) to 29 s (32 atoms, 40 k-points) on 16 vCPUs, summing to 70 s.", "r²SCAN single point, 7 runs: from 9 s (2 atoms, 4,864 k-points) to 2.0 min (32 atoms, 84 k-points, cell with vacuum) on 4 vCPUs, summing to 4.6 min.", "r²SCAN single point (16 atoms, 144 k-points, cell with vacuum): 19 s on 16 vCPUs (AMD EPYC).", "Together these used 66 vCPU-minutes.", "These runs were for 4 cuts of its faces together."]}}